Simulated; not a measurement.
{"formula": "Ca2IrCu3Ge4", "space_group": "P-4m2", "property": "relaxed structure and formation energy", "method": {"name": "r²SCAN", "program": "dft", "known_error": "On alloys and other crystals with few anions or none in our tests, it missed measured formation enthalpies by 0.05 eV per atom and volumes by 1.5% on average. Its competing phases and elements may have used any of our builds. Put on one zero, their energies agreed within 0.13 meV per atom in nine of ten, but about one magnetic run in fifty ended in another state."}, "notes": ["A learned potential took the relaxation's first steps, and DFT finished it. No distortion of lower symmetry was looked for, except any that an order of spins or orbitals brings, so the crystal may be unstable against one.", "The values with spin–orbit coupling rest on a further run, with no atom moved. All the others leave it out.", "The hull is built from a list of measured and predicted phases of these elements, in the same method. Most of those were relaxed by a learned potential and then loosely by DFT, which in a few left the potential's cell as it was.", "In our tests the cohesive energies of 22 transition metals missed by 0.4 eV per atom on average, and a compound carries its elements' errors in proportion.", "The states at the Fermi level are averaged over about 0.1 eV.", "A label such as Cu1 counts that element's sites, in the structure's order.", "The formation energy is relative to fcc Ca, fcc Ir, fcc Cu and diamond Ge.", "Our list of phases has no other structure of this formula, so none was compared."], "values": {"formation_energy_eV_per_atom": -0.431, "energy_above_hull_meV_per_atom": 63, "cohesive_energy_eV_per_atom": 4.28, "band_gap_eV": 0.0, "states_at_fermi_level_per_eV_per_atom": 0.36, "unenhanced_sommerfeld_coefficient_mJ_per_K2_per_mol_of_atoms": 0.85, "density_g_per_cm3": 7.19, "volume_Å3_per_atom": 17.41, "magnetic_order": "none", "formation_energy_with_spin_orbit_eV_per_atom": -0.429, "band_gap_with_spin_orbit_eV": 0.0, "states_at_fermi_level_with_spin_orbit_per_eV_per_atom": 0.36, "dimensions_of_bonding": 3, "is_polar": false, "nearest_neighbours_Å": {"Cu–Ge": 2.4, "Ir–Ge": 2.46, "Ca–Cu": 3.15}, "neighbours": {"Ca": "6 Cu (4 at 3.15 and 2 at 3.29 Å), 8 Ge (4 at 3.17 and 4 at 3.26 Å) and 2 Ir at 3.29 Å [1 more Ge at 3.90 Å]", "Ir": "4 Ge at 2.46 Å, 4 Cu at 2.93 Å and 4 Ca at 3.29 Å", "Cu1": "4 Ge at 2.46 Å, 4 Ir at 2.93 Å and 4 Ca at 3.29 Å", "Cu2": "5 Ge (1 at 2.40 and 4 at 2.47 Å) and 4 Ca at 3.15 Å", "Ge1 and Ge2": "4 Cu at 2.47 Å, 4 Ge at 2.93 Å and 4 Ca at 3.26 Å [distorted cuboctahedron]", "Ge3": "3 Cu (1 at 2.40 and 2 at 2.46 Å), 2 Ir at 2.46 Å and 4 Ca at 3.17 Å"}, "shortest_distances_of_other_pairs_Å": {"Cu–Cu": 3.99}, "lowest_mixture_of_other_formulas": [{"formula": "CaCu2Ge2", "space_group": "I4/mmm", "share_of_atoms": 0.75, "formation_energy_eV_per_atom": -0.414, "structure_is_from": "the Materials Project"}, {"formula": "CaIr2Ge2", "space_group": "I4/mmm", "share_of_atoms": 0.25, "formation_energy_eV_per_atom": -0.736, "structure_is_from": "the Materials Project"}], "energy_above_that_mixture_meV_per_atom": 63}, "structure": {"cell": {"a": 4.138, "c": 10.171}, "sites": [["Ca", "2g", 0, 0.5, 0.252], ["Ir", "1a", 0, 0, 0], ["Cu", "1b", 0.5, 0.5, 0], ["Cu", "2g", 0, 0.5, 0.6332], ["Ge", "1c", 0.5, 0.5, 0.5], ["Ge", "1d", 0, 0, 0.5], ["Ge", "2g", 0, 0.5, 0.8688]], "relaxed_in": "r²SCAN", "before_relaxation": {"source": "a calculated one from the Alexandria database", "space_group": "P-4m2", "cell": {"a": 4.201, "c": 10.192}, "sites": [["Ca", "2g", 0, 0.5, 0.2506], ["Ir", "1a", 0, 0, 0], ["Cu", "1b", 0.5, 0.5, 0], ["Cu", "2g", 0, 0.5, 0.6338], ["Ge", "1c", 0.5, 0.5, 0.5], ["Ge", "1d", 0, 0, 0.5], ["Ge", "2g", 0, 0.5, 0.8702]]}}, "notes_on_the_results": {"notes": ["No lower state came from starting with parallel or opposed spins."]}, "run_times": {"relaxation_and_ground_state": ["The learned potential PET-MAD, first guess at the structure, which DFT may not use (10 atoms): 19 s on 4 vCPUs (AMD EPYC).", "r²SCAN single point, 9 runs: from 12 s (10 atoms, 200 k-points, light settings) to 59 s (20 atoms, 98 k-points, spin-polarised, light settings) on 4 vCPUs (AMD EPYC), summing to 3.5 min.", "r²SCAN single point, 2 runs (20 atoms, spin-polarised, light settings): 17 s (100 k-points) and 32 s (128 k-points) on 16 vCPUs (AMD EPYC).", "r²SCAN relaxation, 2 runs (10 atoms, 5 steps): 13 s (256 k-points) and 16 s (486 k-points) on 16 vCPUs (AMD EPYC).", "r²SCAN single point with band energies (10 atoms, 256 k-points, bands at 126 k-points): 17 s on 16 vCPUs (AMD EPYC).", "r²SCAN single point with density of states (10 atoms, 147 k-points, 1,176-point k-mesh for the density of states): 32 s on 4 vCPUs (AMD EPYC).", "r²SCAN+SOC single point with density of states (10 atoms, 147 k-points, 1,176-point k-mesh for the density of states): 39 s on 16 vCPUs (AMD EPYC).", "Together these used 53 vCPU-minutes."]}}